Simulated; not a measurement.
{"formula": "Y3MgAgAu2Cd2", "space_group": "Amm2", "property": "plasma frequency and Fermi velocity", "method": {"name": "r²SCAN", "program": "The DFT code and BoltzTraP2 26.3.1", "known_error": "In our tests on 28 metals, its plasma frequencies missed the measured ones by 13% in the median and were mostly too high, most of all in the magnets Fe and FeSn, at 1.7 and 2.6 times the measured."}, "notes": ["BoltzTraP2 interpolated the bands from 453 irreducible k-points. The sums over the Fermi surface are at 300 K, without spin–orbit coupling. The plasma frequency is Drude's, unscreened. All electrons are taken to have one mean free path λ, which isn't calculated. Correlations that make electrons heavier are left out."], "structure": {"cell": {"a": 3.924, "b": 13.488, "c": 7.7}, "sites": [["Y", "2a", 0, 0, 0], ["Y", "4d", 0, 0.2105, 0.3942], ["Mg", "2b", 0.5, 0, 0.3449], ["Ag", "2a", 0, 0, 0.5896], ["Au", "4e", 0.5, 0.1621, 0.1035], ["Cd", "4e", 0.5, 0.1285, 0.7213]], "relaxed_in": "r²SCAN", "starting_structure": "a calculated one from the Open Quantum Materials Database"}, "values": {"plasma_frequency_eV": 4.01, "rms_fermi_velocity_1e5_m_per_s": 4.46, "resistivity_times_mean_free_path_1e-16_ohm_m2": 15.4, "lowest_plasma_frequency_eV": 3.46, "highest_plasma_frequency_eV": 4.91, "resistivity_times_mean_free_path_along_best_axis_1e-16_ohm_m2": 9.61, "resistivity_times_mean_free_path_along_worst_axis_1e-16_ohm_m2": 23.7}, "ground_state": {"method": "r²SCAN", "program": "dft", "energy_above_hull_meV_per_atom": 0, "magnetic_order": "none"}, "notes_on_the_results": {"notes": ["The plasma frequency is 4.91 eV along a, 3.50 along b and 3.46 along c, with a root mean square of 4.01. On their own k-mesh, these sums have 0.70 states per eV and atom at the Fermi level.", "The resistivity times λ is 9.61 × 10⁻¹⁶ Ω m² along a, 20.8 along c and 23.7 along b, with a harmonic mean of 15.4."]}, "run_times": {"this_property": ["r²SCAN single point with band energies (9 atoms, 210 k-points, bands at 73 k-points): 43 s on 4 vCPUs (Intel Xeon).", "r²SCAN single point with band energies, 4 runs (9 atoms, 210 k-points): from 27 s (bands at 320 k-points) to 61 s (bands at 190 k-points) on 16 vCPUs, summing to 3.1 min.", "BoltzTraP2, band interpolation and Boltzmann transport, 3 runs (9 atoms, 6 bands): from 5 s (73 irreducible k-points) to 6 s (453 irreducible k-points) on 4 vCPUs (AMD EPYC), summing to 16 s.", "Together these used 54 vCPU-minutes."]}}